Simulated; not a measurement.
{"formula": "Mg2SnSiAs4", "space_group": "I-4", "property": "point defect", "of": {"defect": "Al on Mg's site", "site": ["Mg", "2a", 0, 0, 0]}, "method": {"name": "r²SCAN+rVV10 supercell at one k-point, searched from several starting structures in PBEsol, corrected for its size, and set against HSE06's band edges", "program": "VASP 6.6.1, with our DFT code for the band edges and the permittivity, and pydefect 0.10.1 for the correction"}, "notes": ["Charges from +1 to −3 were calculated, in a supercell of 48 atoms whose images lie 11.0 Å apart. There, at one mean-value k-point, away from Γ, VASP relaxed 20 defect structures with PBEsol, and then, with r²SCAN+rVV10, the best at each charge that the defect held. A relaxation stops, often at its first step in the second functional, once it is predicted to gain under 4 meV more in the first or 8 meV in the second, and that gain is counted. One that runs out of steps may have up to 50 meV left. The size correction (after Kumagai and Oba) uses a static permittivity of 11.3 to 11.8 by axis. Of two sites it is on the one that is lowest at a charge of +1, by 0.18 eV in PBEsol. Its other charges were started only there, and on another site its levels may differ.", "Only the nearest neighbours are listed, so longer bonds may be left out.", "The remaining notes are on the crystal's structure and ground state.", "The gap in r²SCAN+rVV10 is typically 20 to 30% too narrow, by our tests."], "caution": "Some of these results are doubtful; see the notes after them.", "values": {"stable_charges": null, "transition_levels": null, "formation_energy_with_fermi_level_at_valence_band_top_eV": null, "formation_energy_with_fermi_level_in_mid_gap_eV": null}, "structure": {"cell": {"a": 5.979, "c": 11.294}, "sites": [["Mg", "2a", 0, 0, 0], ["Mg", "2c", 0, 0.5, 0.25], ["Sn", "2b", 0, 0, 0.5], ["Si", "2d", 0, 0.5, 0.75], ["As", "8g", 0.2297, 0.268, 0.8665]], "relaxed_in": "r²SCAN+rVV10", "starting_structure": "a calculated one from the Open Quantum Materials Database"}, "ground_state": {"method": "r²SCAN+rVV10", "program": "our DFT code", "energy_above_hull_meV_per_atom": 3, "magnetic_order": "none"}, "notes_on_the_results": {"notes": ["The band edges are HSE06's, by our DFT code, 1.9 eV apart. Aligned by the mean electrostatic potential, HSE06's valence-band top lies 0.19 eV below r²SCAN+rVV10's, and its conduction-band bottom 0.12 eV above r²SCAN+rVV10's, whose gap is 1.58 eV with the supercell's settings. These values leave out spin–orbit coupling, which narrows the ground state's gap by 0.06 eV. Unless it is said below, a deep level stays put while those edges move, so its depth changes by that edge's shift.", "The defect's levels aren't settled, since at a charge of −2 and −3 the whole cell rearranged. Started from the same rearrangement, the perfect supercell gains nothing that matters in PBEsol, so the rearrangement is the defect's own, and reaches too far for this cell.", "The study goes on without counting those runs of the defect, so none of the numbers below is settled. As the Fermi level rises through the gap, the defect's charge goes from +1 to 0. (+1/0) is shallow: no deeper state of its electron was found, and a hydrogen-like model with a calculated band mass of 0.17 free-electron masses binds it by roughly 0.018 eV.", "At a charge of +1, it has 4 As at 2.50 Å, where Mg had 4 As at 2.59 Å.", "Formation energy, not settled: 0.29 eV with the Fermi level in mid-gap (−0.65 eV at the valence-band top and 1.22 eV at the conduction-band bottom), under the conditions of growth that favour the defect most, with chemical potentials, counted from the elements at 0 K, of −1.02 eV for Al and −1.22 eV for Mg, in equilibrium with solid MgSiAs₂ from the Materials Project, solid AlAs from the Materials Project and solid SiAs (structure by analogy). Where the energy is below zero, the defect would form until it had moved the Fermi level. These energies put the crystal 3 meV per atom above its competing phases of other formulas, which is within the functional's error, so it is taken as level with them, which narrows the chemical potentials' range or fixes them.", "At a charge of −2 and −3 at least one starting structure didn't settle, or rearranged the whole cell, and is left out.", "These further numbers aren't settled. States at a charge of −2 and −3 aren't counted, since the whole cell rearranged. If they are counted, then by r²SCAN+rVV10's own states, at +1, 0, −1, −2 and −3, the uncounted state at a charge of −2 misses being stable by 0.40 eV, and the uncounted state at a charge of −3 misses being stable by 0.72 eV. A carrier in a wide orbital is counted from its band edge there, and moves with it from r²SCAN to HSE06. The energy of so spread an electron depends on the cell. At its one k-point, the perfect crystal's lowest empty level lies 0.39 eV above the conduction-band bottom."], "on_the_method": {"known_error": "Twenty donors' levels were 0.15 eV from measured ones on average, but the seven deeper than 0.1 eV were 0.4 off and the worst 1.4; formation energies were 0.5 eV off for Schottky and Frenkel pairs, nearly all in halides, and a like calculation of neutral oxygen vacancies was 0.8 eV off."}}, "run_times": {"this_property": ["Our DFT code, r²SCAN single point, 2 runs (8 atoms): 8 s (4×4×4 k-mesh) and 13 s (200 k-points) on 4 vCPUs (AMD EPYC).", "Our DFT code, r²SCAN single point with band energies, 2 runs (8 atoms, 4×4×4 k-mesh): 10 s (bands at 18 k-points) and 19 s (bands at 62 k-points) on 4 vCPUs (AMD EPYC).", "Our DFT code, HSE06 single point with band energies (8 atoms, 4×4×4 k-mesh, bands at 3 k-points): 59 s on 16 vCPUs (AMD EPYC).", "Our DFT code, r²SCAN single point with band energies (8 atoms, 5×5×5 k-mesh, bands at 4 k-points): 9 s on 4 vCPUs (AMD EPYC).", "Our DFT code, r²SCAN DFPT Γ-point phonons, permittivity and Born charges with their ground state (8 atoms, 75 k-points, 7×7×7 k-mesh for the density and further k-points of its own for the field's response): 69 s on 16 vCPUs (AMD EPYC).", "pydefect, finite-size charge corrections, 24 runs: 2 s each on 4 vCPUs (AMD EPYC), summing to 48 s.", "Its runs, timed or not, include those on the perfect crystal, and any on an element, but not those behind its hull of competing phases."]}}